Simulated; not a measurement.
{"formula": "AcWO4F", "space_group": "C2/m", "property": "relaxed structure and formation energy", "method": {"name": "r²SCAN", "program": "dft", "known_error": "On oxides and halides in our tests, it missed measured formation enthalpies by 0.07 eV per atom and volumes by 1% on average."}, "notes": ["A learned potential took the relaxation's first steps, and DFT finished it. No distortion of lower symmetry was looked for, except any that an order of spins or orbitals brings, so the crystal may be unstable against one.", "The values with spin–orbit coupling rest on a further run, with no atom moved. All the others leave it out.", "The hull is built from a list of measured and predicted phases of these elements, in the same method. Most of those were relaxed by a learned potential and then loosely by DFT, which in a few left the potential's cell as it was.", "In our tests the cohesive energies of 22 transition metals missed by 0.4 eV per atom on average, and a compound carries its elements' errors in proportion.", "A label such as O1 counts that element's sites, in the structure's order.", "The formation energy is relative to fcc Ac, bcc W, O₂ molecules and F₂ molecules.", "Our list of phases has no other structure of this formula, so none was compared.", "Actinium has no stable isotope, so this crystal is radioactive.", "In a wide-gap oxide of Ti, V, Nb, Ta, Mo or W, the gap in r²SCAN is typically 0 to 15% below the measured edge of absorption, by our tests."], "values": {"formation_energy_eV_per_atom": -3.162, "energy_above_hull_meV_per_atom": 49, "cohesive_energy_eV_per_atom": 6.55, "band_gap_eV": 5.08, "gap_is_direct": false, "least_direct_gap_eV": 5.18, "density_g_per_cm3": 5.78, "volume_Å3_per_atom": 20.25, "magnetic_order": "none", "formation_energy_with_spin_orbit_eV_per_atom": -3.152, "band_gap_with_spin_orbit_eV": 5.06, "least_direct_gap_with_spin_orbit_eV": 5.15, "dimensions_of_bonding": 3, "is_polar": false, "nearest_neighbours_Å": {"W–O": 1.76, "Ac–F": 2.43}, "neighbours": {"Ac": "2 F at 2.43 and 2.44 Å and 6 O (1 at 2.54, 3 at 2.57 and 2 at 2.84 Å) [distorted AcF₂O₆ triangular dodecahedron]", "W": "4 O (2 at 1.76 and 2 at 1.79 Å) [WO₄ tetrahedron, angles 103 to 112°]", "O1": "1 W at 1.76 Å and 1 Ac at 2.54 Å", "O2": "1 W at 1.76 Å and 1 Ac at 2.57 Å", "O3": "1 W at 1.79 Å and 2 Ac at 2.57 and 2.84 Å", "F": "2 Ac at 2.43 and 2.44 Å (114° apart)"}, "shortest_distances_of_other_pairs_Å": {"Ac–W": 3.59}, "lowest_mixture_of_other_formulas": [{"formula": "Ac2W2O9", "space_group": "P-1", "share_of_atoms": 0.619, "formation_energy_eV_per_atom": -3.066, "structure_is_by_analogy": true}, {"formula": "AcF3", "space_group": "P6_3cm", "share_of_atoms": 0.191, "formation_energy_eV_per_atom": -4.577, "structure_is_by_analogy": true}, {"formula": "WO3", "space_group": "Pbcn", "share_of_atoms": 0.191, "formation_energy_eV_per_atom": -2.313, "structure_is_from": "the Materials Project"}], "energy_above_that_mixture_meV_per_atom": 49}, "structure": {"cell": {"a": 10.264, "b": 7.9, "c": 7.334, "beta": 107.5}, "sites": [["Ac", "4i", 0.2069, 0, 0.1184], ["W", "4i", 0.3515, 0, 0.7297], ["O", "4i", 0.2711, 0, 0.4808], ["O", "4i", 0.4695, 0, 0.2215], ["O", "8j", 0.2008, 0.3228, 0.1565], ["F", "4i", 0.0157, 0, 0.8267]], "relaxed_in": "r²SCAN", "before_relaxation": {"source": "a calculated one from the Alexandria database", "space_group": "C2/m", "cell": {"a": 10.329, "b": 7.96, "c": 7.434, "beta": 107.53}, "sites": [["Ac", "4i", 0.2065, 0, 0.1186], ["W", "4i", 0.3509, 0, 0.7271], ["O", "4i", 0.2692, 0, 0.4761], ["O", "4i", 0.4674, 0, 0.2236], ["O", "8j", 0.2016, 0.3207, 0.1573], ["F", "4i", 0.0158, 0, 0.8287]]}}, "notes_on_the_results": {"notes": ["Through its 6 O and 2 F, Ac shares edges with 3 Ac and 1 W, and corners with 4 W. Through its 4 O, W shares an edge with 1 Ac, and corners with 4 Ac.", "No moments survive from a start with parallel spins.", "The band gap is indirect, from Γ to the zone-boundary point k = (0, 0, 0.5). The least direct gap lies at the zone-boundary point k = (0, 0, 0.5). Here k is in the reciprocal axes of the conventional cell."]}, "run_times": {"relaxation_and_ground_state": ["The learned potential PET-MAD, first guess at the structure, which DFT may not use (14 atoms): 11 s on 4 vCPUs (Intel Xeon).", "r²SCAN single point, 3 runs (14 atoms): from 16 s (24 k-points) to 65 s (45 k-points, spin-polarised) on 4 vCPUs (Intel Xeon), summing to 2.4 min.", "r²SCAN relaxation (14 atoms, 45 k-points, 7 steps): 37 s on 16 vCPUs (Intel Xeon).", "r²SCAN single point with band energies (14 atoms, 45 k-points, bands at 77 k-points): 14 s on 16 vCPUs (Intel Xeon).", "r²SCAN single point with band energies, 2 runs (14 atoms, 45 k-points): 33 s (bands at 30 k-points) and 35 s (bands at 21 k-points) on 4 vCPUs (Intel Xeon).", "r²SCAN+SOC single point with band energies (14 atoms, 24 k-points, bands at 12 k-points): 24 s on 16 vCPUs (AMD EPYC).", "Together these used 35 vCPU-minutes."]}}